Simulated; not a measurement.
{"formula": "CdCl2", "space_group": "R-3m", "property": "an insulator's quasiparticle gap, as photoemission measures it", "method": {"name": "G₀W₀, starting from the crystal as relaxed in r²SCAN+rVV10", "program": "dft", "settings": {"start": "HSE06"}, "as_run": ["G₀W₀ from HSE06, by the DFT code, on the structure that r²SCAN+rVV10 relaxed in the DFT code, with the screening's full dependence on frequency and without spin–orbit coupling or phonons."], "by_quantity": ["band gap, least direct gap: G₀W₀ from HSE06"], "in_general": "One step of many-body perturbation theory corrects a starting functional's band edges for screened exchange and correlation. Excitons, phonons and spin–orbit coupling, which usually lower absorption edges, are left out. Started from r²SCAN it averaged 0.1 eV above 24 simple solids' measured gaps, and started from HSE06 0.3, scattering by 0.2. From r²SCAN, shallow filled d levels left gaps too narrow, by 1.4 eV in CuCl and 0.5 in ZnO, probably partly because our basis is incomplete. The DFT code calculates the quasiparticle levels. Our own scripts extrapolate them in plane waves and k-points, interpolate the corrections onto the crystal's denser bands, and for heavy atoms may estimate spin–orbit coupling from its effect in r²SCAN."}, "notes": ["G₀W₀ from HSE06, by the DFT code, on the structure that r²SCAN+rVV10 relaxed in the DFT code, with the screening's full dependence on frequency and without spin–orbit coupling or phonons."], "values": {"band_gap_by_G₀W₀_from_HSE06_in_eV": 6.23, "least_direct_gap_by_G₀W₀_from_HSE06_in_eV": 6.43, "excess_of_the_least_direct_gap_over_the_band_gap_by_G₀W₀_from_HSE06_in_eV": 0.19}, "structure": {"cell": {"a": 3.833, "c": 17.451}, "sites": [["Cd", "3a", 0, 0, 0], ["Cl", "6c", 0, 0, 0.2511]], "relaxed_in": "r²SCAN+rVV10", "starting_structure": "a measured one from the Crystallography Open Database"}, "notes_on_the_results": {"notes": ["Band gap by G₀W₀: 6.23 eV, indirect, from the zone-boundary point k = (0, 0.5, 1) to Γ. The least direct gap is 6.43 eV, at Γ. Here k is in the reciprocal axes of the conventional cell.", "In HSE06, G₀W₀'s two edge states lie 4.92 eV apart. With bare exact exchange in place of HSE06's exchange and correlation they would lie 12.1 eV apart, so screening takes back 5.9 eV. The quasiparticles' weights Z are 0.81 at the top and 0.85 at the bottom.", "Convergence: 108 k-points, with the screening and the empty bands cut off at 100 eV, give an unconverged 6.01 eV. Extrapolating the mesh, from 32 and 108 points, changes that by −0.01 eV. Extrapolating the basis, by runs with harder PAW files and cutoffs of up to 400 eV on a coarser mesh, from r²SCAN, and by a remainder that is fitted to higher cutoffs in small cells, changes it by +0.23 eV. The numerical error is about ±0.06 eV, mostly from the basis."], "on_the_method": {"caveats": ["The numerical error is about ±0.06 eV, mostly from the basis."], "uncertainty_of_the_calculation": {"band gap": "0.06 eV"}}}, "run_times": {"this_calculation": ["G₀W₀@HSE06 quasiparticle energies with their ground state, 2 runs (3 atoms, 185 bands, 100 eV screening cutoff): 48 s (32 k-points) and 5.7 min (108 k-points) on 4 vCPUs (AMD EPYC).", "G₀W₀@r²SCAN quasiparticle energies with their ground state, 4 runs (3 atoms, 2×2×2 k-mesh): from 10 s (185 bands, 100 eV screening cutoff) to 3.8 min (1,361 bands, 400 eV screening cutoff) on 4 vCPUs (AMD EPYC), summing to 5.2 min.", "r²SCAN+rVV10 single point with band energies (3 atoms, 196 k-points, bands at 14 k-points): 3 s on 4 vCPUs (AMD EPYC).", "r²SCAN single point, 2 runs (3 atoms): 2 s (196 k-points) and 2 s (500 k-points) on 4 vCPUs (AMD EPYC).", "r²SCAN single point with band energies, 2 runs (3 atoms, 196 k-points): 2 s (bands at 98 k-points) and 2 s (bands at 9 k-points) on 4 vCPUs (AMD EPYC).", "r²SCAN+SOC single point with band energies (3 atoms, 196 k-points, with a search for the band edges over many further k-points): 26 s on 4 vCPUs (AMD EPYC).", "Together these used 49 vCPU-minutes."]}}